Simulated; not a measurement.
{"formula": "SrPtSnGe2", "space_group": "I4mm", "property": "band gap", "method": {"name": "HSE06, without phonons or spin–orbit coupling", "program": "dft", "known_error": "In our tests HSE06 closed several narrow gaps, of up to 0.3 eV, and an optical one of 0.75 eV. A zero can also be false where the real crystal has a lower symmetry."}, "structure": {"cell": {"a": 4.655, "c": 10.412}, "sites": [["Sr", "2a", 0, 0, 0], ["Pt", "2a", 0, 0, 0.3472], ["Sn", "2a", 0, 0, 0.601], ["Ge", "4b", 0, 0.5, 0.2539]], "relaxed_in": "r²SCAN", "starting_structure": "a calculated one from the Open Quantum Materials Database"}, "values": {"band_gap_eV": 0.0, "band_gap_with_spin_orbit_eV": null}, "ground_state": {"method": "r²SCAN", "program": "dft", "energy_above_hull_meV_per_atom": 32, "band_gap_eV": 0.0, "band_gap_with_spin_orbit_eV": 0.0, "magnetic_order": "none"}, "notes_on_the_results": {"notes": ["HSE06 with spin–orbit coupling wasn't run, since so plain a metal would have no gap with it either."]}, "run_times": {"this_property": ["HSE06 single point with band energies (5 atoms, 147 k-points, bands at 5 k-points): 18 s on 16 vCPUs (AMD EPYC)."]}}